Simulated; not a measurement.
{"formula": "Zr5Ge4", "space_group": "P4_12_12", "property": "relaxed structure and formation energy", "method": {"name": "r²SCAN", "program": "dft", "known_error": "On alloys and other crystals with few anions or none in our tests, it missed measured formation enthalpies by 0.05 eV per atom and volumes by 1.5% on average. Its competing phases and elements may have used one too. Put on one zero, their energies agreed within 0.13 meV per atom in nine of ten, but about one magnetic run in fifty ended in another state."}, "notes": ["A learned potential took the relaxation's first steps, and DFT finished it. No distortion of lower symmetry was looked for, except any that an order of spins or orbitals brings, so the crystal may be unstable against one.", "The hull is built from a list of measured and predicted phases of these elements, in the same method. Most of those were relaxed by a learned potential and then loosely by DFT, which in a few left the potential's cell as it was.", "In our tests the cohesive energies of 22 transition metals missed by 0.4 eV per atom on average, and a compound carries its elements' errors in proportion.", "The states at the Fermi level are averaged over about 0.1 eV.", "A label such as Zr1 counts that element's sites, in the structure's order.", "The formation energy is relative to ω-Zr (lower in r²SCAN than its usual form) and diamond Ge."], "structure": {"cell": {"a": 7.259, "c": 13.199}, "sites": [["Zr", "4a", 0.1714, 0.1714, 0], ["Zr", "8b", 0.0009, 0.3448, 0.2191], ["Zr", "8b", 0.0017, 0.8462, 0.1231], ["Ge", "8b", 0.0394, 0.3022, 0.8162], ["Ge", "8b", 0.1408, 0.799, 0.9218]], "relaxed_in": "r²SCAN", "before_relaxation": {"source": "a calculated one from the Materials Project", "space_group": "P4_12_12", "cell": {"a": 7.254, "c": 13.212}, "sites": [["Zr", "4a", 0.1713, 0.1713, 0], ["Zr", "8b", 0.0004, 0.3445, 0.2189], ["Zr", "8b", 0.0018, 0.8466, 0.1234], ["Ge", "8b", 0.0391, 0.3028, 0.8162], ["Ge", "8b", 0.141, 0.799, 0.9224]]}}, "values": {"formation_energy_eV_per_atom": -0.921, "energy_above_hull_meV_per_atom": 0, "cohesive_energy_eV_per_atom": 5.81, "band_gap_eV": 0.0, "states_at_fermi_level_per_eV_per_atom": 0.57, "unenhanced_sommerfeld_coefficient_mJ_per_K2_per_mol_of_atoms": 1.35, "density_g_per_cm3": 7.13, "volume_Å3_per_atom": 19.32, "magnetic_order": "none", "dimensions_of_bonding": 3, "is_polar": false, "nearest_neighbours_Å": {"Zr–Ge": 2.66, "Ge–Ge": 2.71}, "neighbours": {"Zr1": "6 Ge (2 at 2.78, 2 at 2.82 and 2 at 2.90 Å) and 8 Zr at 3.12 to 3.39 Å", "Zr2": "7 Ge at 2.79 to 3.15 Å and 7 Zr at 3.38 to 3.66 Å", "Zr3": "6 Ge at 2.66 to 2.86 Å and 6 Zr at 3.12 to 3.70 Å", "Ge1": "1 Ge at 2.71 Å and 8 Zr at 2.71 to 3.15 Å", "Ge2": "8 Zr at 2.66 to 3.12 Å and 1 Ge at 2.71 Å"}, "lowest_mixture_of_other_formulas": [{"formula": "Zr3Ge2", "space_group": "P4/mbm", "share_of_atoms": 0.556, "formation_energy_eV_per_atom": -0.894, "structure_is_by_analogy": true}, {"formula": "ZrGe", "space_group": "Pnma", "share_of_atoms": 0.444, "formation_energy_eV_per_atom": -0.875, "structure_is_from": "the Materials Project"}], "energy_above_that_mixture_meV_per_atom": -36}, "notes_on_the_results": {"notes": ["Learned potentials relaxed some other structures of this formula and put them higher, and DFT didn't calculate them, so one may still be lower. The nearest are in space groups Pnma and P6_3/mcm, and are estimated to lie about 5 and 30 meV per atom higher.", "The relaxed crystal is itself among the listed phases, one from the Materials Project, and the Materials Project or the COD lists a sample in its space group.", "No lower state came from starting with parallel or opposed spins."]}, "run_times": {"relaxation_and_ground_state": ["The learned potential PET-MAD, first guess at the structure, which DFT may not use (36 atoms): 15 s on 4 vCPUs (AMD EPYC).", "r²SCAN single point (36 atoms, 16 k-points, spin-polarised): 44 s on 4 vCPUs (AMD EPYC).", "r²SCAN single point, 14 runs: from 13 s (36 atoms, 75 k-points, light settings) to 61 s (72 atoms, 32 k-points, spin-polarised, light settings) on 16 vCPUs (AMD EPYC), summing to 7.3 min.", "r²SCAN relaxation (36 atoms, 75 k-points, 5 steps): 45 s on 16 vCPUs (AMD EPYC).", "r²SCAN single point with band energies (36 atoms, 64 k-points, bands at 58 k-points): 41 s on 16 vCPUs (AMD EPYC).", "Together these used 2.4 vCPU-hours."]}}